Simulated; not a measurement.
{"formula": "TbAsO4", "space_group": "I4_1/amd", "property": "Bader charges", "method": {"name": "r²SCAN, with Bader's analysis of the density", "program": "our DFT code", "known_error": "In our tests on ten compounds of lanthanides with 4f in the core, our DFT code's charge on the lanthanide was 0.03 to 0.08 e higher than VASP's, and no other element's differed by more."}, "notes": ["A Bader charge is not an oxidation state: in a salt it's usually smaller, and in an alloy it also counts how the atoms share the space.", "Our own script averages the atoms' charges, and gives any maximum of the density on a bond between two like atoms of a non-metal or metalloid to those atoms.", "The remaining notes are on the crystal's structure and ground state.", "Tb is calculated as trivalent, with its 4f electrons held in the core, so their moment and levels are left out. Its PAW file is pslibrary's, regenerated with an added f projector that was set by agreement with VASP.", "Tb's filled 4f level can really lie above the anions' bands, and narrow the gap greatly.", "The gap in r²SCAN is usually too narrow, unless a real 4f level lies inside it."], "caution": "The crystal's structure or ground state is in some doubt; see the notes after the results.", "structure": {"origin_choice": 2, "cell": {"a": 7.093, "c": 6.308}, "sites": [["Tb", "4a", 0, 0.75, 0.125], ["As", "4b", 0, 0.25, 0.375], ["O", "16h", 0, 0.069, 0.2015]], "relaxed_in": "r²SCAN", "starting_structure": "a measured one from the Crystallography Open Database"}, "values": {"mean_charges_e": {"Tb": 2.31, "As": 2.85, "O": -1.29}, "mean_basin_volumes_Å3": {"Tb": 13.2, "As": 7.6, "O": 14.6}}, "ground_state": {"method": "r²SCAN", "program": "our DFT code", "energy_above_hull_meV_per_atom": 0, "magnetic_order_without_4f_moments": "none"}, "notes_on_the_results": {"notes": ["The remaining notes are on the crystal's structure and ground state.", "Learned potentials relaxed some other structures of this formula and put them higher, and DFT didn't calculate them, so one may still be lower."]}, "run_times": {"this_property": ["Our DFT code, r²SCAN single point with Bader charges (12 atoms, 256 k-points): 13 s on 4 vCPUs (AMD EPYC)."]}}